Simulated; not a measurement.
{"formula": "InB5O8(OH)2", "space_group": "C2", "property": "second-order optical susceptibility", "method": {"name": "r²SCAN perturbation theory to third order, for the electrons at low frequency with the ions held", "program": "The DFT code, with our own scripts for the figures over directions", "known_error": "In our tests on 17 crystals with gaps over 1.5 eV in r²SCAN, a main entry was typically 15% from the one measured with infrared light and at worst 3 times it, in NaNO₂, and small entries were far rougher."}, "notes": ["The response has local fields but no excitons, and keeps r²SCAN's own gap, which is about 5.4 eV on its k-mesh, though a mesh can miss the band edges.", "d is half of χ⁽²⁾, in Voigt's notation with x along a, y along b and z normal to both. Symmetry, and Kleinman's at low frequency, gives the entries that aren't listed, and all change sign in the inverted crystal.", "A powder's d is Kurtz and Perry's root mean square over orientations, which ignores phase matching. The largest d is a size, without its sign.", "Miller's ratio is the powder's d over the cube of the mean linear susceptibility.", "The groups that contain hydrogen are held in one orientation here. In a real crystal such groups often turn or are disordered, which can average their share of the effect away.", "The remaining notes are on the crystal's structure and ground state.", "The gap in r²SCAN is typically 20 to 30% too narrow, by our tests."], "structure": {"cell": {"a": 4.377, "b": 7.856, "c": 8.594, "beta": 104}, "sites": [["In", "2a", 0, 0.0009, 0], ["H", "4c", 0.2197, 0.4819, 0.4248], ["B", "2b", 0, 0.7451, 0.5], ["B", "4c", 0.0966, 0.6725, 0.2246], ["B", "4c", 0.1129, 0.343, 0.22], ["O", "4c", 0.1403, 0.646, 0.3953], ["O", "4c", 0.1831, 0.5116, 0.1558], ["O", "4c", 0.2289, 0.3207, 0.819], ["O", "4c", 0.2395, 0.7075, 0.8501], ["O", "4c", 0.2466, 0.8525, 0.6037]], "relaxed_in": "r²SCAN", "starting_structure": "a calculated one from the Materials Cloud three-dimensional crystals database, as copied in the data set Massive Atomic Diversity"}, "values": {"powder_d_pm_per_V": 0.37, "largest_d_with_pump_and_harmonic_polarised_alike_pm_per_V": 0.53, "light_polarised_for_that_d": "along b", "d_pm_per_V": {"d22": 0.53, "d23": -0.36, "d14": 0.27, "d16": 0.07}, "refractive_indices_for_light_polarised": {"at θ = 75° from z and φ = 0° from x": 1.703, "at θ = 15° from z and φ = 180° from x": 1.713, "along b": 1.756}, "miller_ratio_pm_per_V": 0.048}, "ground_state": {"method": "r²SCAN", "program": "dft", "energy_above_hull_meV_per_atom": 0, "magnetic_order": "none"}, "run_times": {"this_property": ["r²SCAN DFPT Raman tensors and χ⁽²⁾ with their ground state (18 atoms, 32 k-points, further k-points of its own for the field's response): 43 s on 16 vCPUs (AMD EPYC)."]}}